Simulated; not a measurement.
{"formula": "YMg15", "space_group": "P-6m2", "property": "plasma frequency and Fermi velocity", "method": {"name": "r²SCAN", "program": "The DFT code and BoltzTraP2 26.3.1", "known_error": "In our tests on 28 metals, its plasma frequencies missed the measured ones by 13% in the median and were mostly too high, most of all in the magnets Fe and FeSn, at 1.7 and 2.6 times the measured."}, "notes": ["BoltzTraP2 interpolated the bands from 800 irreducible k-points. The sums over the Fermi surface are at 300 K, without spin–orbit coupling. The plasma frequency is Drude's, unscreened. All electrons are taken to have one mean free path λ, which isn't calculated. Correlations that make electrons heavier are left out."], "structure": {"cell": {"a": 6.492, "c": 10.284}, "sites": [["Y", "1a", 0, 0, 0], ["Mg", "1b", 0, 0, 0.5], ["Mg", "2h", "1/3", "2/3", 0.2418], ["Mg", "3j", 0.506, 0.494, 0], ["Mg", "3k", 0.4981, 0.5019, 0.5], ["Mg", "6n", 0.833, 0.167, 0.2551]], "relaxed_in": "r²SCAN", "starting_structure": "a calculated one from the Materials Project"}, "values": {"plasma_frequency_eV": 4.25, "rms_fermi_velocity_1e5_m_per_s": 6.09, "resistivity_times_mean_free_path_1e-16_ohm_m2": 18.7, "lowest_plasma_frequency_eV": 2.94, "highest_plasma_frequency_eV": 4.77, "resistivity_times_mean_free_path_along_best_axis_1e-16_ohm_m2": 15.3, "resistivity_times_mean_free_path_along_worst_axis_1e-16_ohm_m2": 33.6}, "ground_state": {"method": "r²SCAN", "program": "dft", "energy_above_hull_meV_per_atom": 25, "magnetic_order": "none"}, "notes_on_the_results": {"notes": ["The plasma frequency is 4.77 eV in the ab plane and 2.94 along c, with a root mean square of 4.25. On their own k-mesh, these sums have 0.44 states per eV and atom at the Fermi level.", "The resistivity times λ is 15.3 × 10⁻¹⁶ Ω m² in the ab plane and 33.6 along c, with a harmonic mean of 18.7."]}, "run_times": {"this_property": ["r²SCAN single point with band energies, 9 runs (16 atoms, 144 k-points): from 11 s (bands at 24 k-points) to 60 s (bands at 320 k-points) on 16 vCPUs (AMD EPYC), summing to 5.4 min.", "BoltzTraP2, band interpolation and Boltzmann transport, 5 runs (16 atoms, 10 bands): from 6 s (24 irreducible k-points) to 11 s (800 irreducible k-points) on 4 vCPUs (AMD EPYC), summing to 38 s.", "Together these used 89 vCPU-minutes."]}}